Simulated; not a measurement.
{"formula": "CeMg2H7", "space_group": "P4_12_12", "property": "magnetic ground state among collinear orders", "method": {"name": "r²SCAN", "program": "dft", "known_error": "On compounds of Ce, Yb and the actinides in our tests, it told rightly whether a magnet has a net moment or is an antiferromagnet in 29 of 41, and gave moments to 30 of 43 that have no magnetic order."}, "notes": ["The moments are spins alone, and a site's is that within a sphere whose radius is about 0.4 of its atom's shortest bond.", "r²SCAN leaves the 4f electron of trivalent Ce at the Fermi level, which can make an insulator a metal. A partly filled 4f shell has several states in r²SCAN, and a calculation can end in one that is up to 0.1 eV per atom above the lowest.", "Beside the open 4f shell of trivalent Ce, Eu or Yb, the gap in r²SCAN usually opens at the 4f levels, and was 4 to 8 times too narrow in our tests on five oxides.", "The moment on Ce is the spin alone, without the orbital moment, which opposes the spin and is usually larger."], "caution": "Some of these results are doubtful; see the notes after them.", "values": {"magnetic_order": "ferromagnetic", "kind_of_order_is_decided_in_this_method": false, "net_moment_μB_per_formula_unit": 1.0, "magnetisation_T": 0.13, "site_moments_μB": {"Ce": 0.92}}, "structure": {"cell": {"a": 6.28, "c": 9.435}, "sites": [["Ce", "4a", 0.2277, 0.2277, 0], ["Mg", "8b", 0.025, 0.7372, 0.9004], ["H", "4a", 0.7413, 0.7413, 0], ["H", "8b", 0.0352, 0.9657, 0.3793], ["H", "8b", 0.0626, 0.4285, 0.8231], ["H", "8b", 0.1614, 0.6961, 0.5046]], "relaxed_in": "r²SCAN", "starting_structure": "a calculated one from the Materials Project"}, "ground_state": {"method": "r²SCAN", "program": "dft", "energy_above_hull_meV_per_atom": 4}, "notes_on_the_results": {"notes": ["By their coarse meshes of k-points, the list's energies can be several meV off.", "The magnetic order is undecided, since the lowest states are too close to rank with confidence. One of them has opposed spins and no net moment, and the values are for another.", "This is the lowest state found from ten collinear starts. The list's distances and energies, per Ce, are from rougher runs with fewer k-points, on the structure relaxed from parallel spins. With the two compared states relaxed and with the full k-points, the best other state lies 0.9 meV per Ce higher. The gap depends on the order: in r²SCAN and on the same k-points, another state, with opposed spins and no net moment, has a gap that is 0.08 eV wider. In the rougher runs, an opposed order at −1.1 meV per Ce has a gap in r²SCAN that is 0.14 eV wider than parallel spins'. The list leaves out further states, from +2.5 up."]}}